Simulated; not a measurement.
{"subject": "A step of wet etching: the Ge–Si bond of GeH(SiH₃)F–SiH₃, attacked in water by H₂O₂, as an oxidant, with 3 further water molecules", "context": "The cluster is a free molecule that stands for one site of SiGe, with no lattice to hold it. The etchant is met in peroxide baths. Clusters and etchants are crossed systematically, so this needn't be a workable etch, and one step's rate isn't a film's etch rate.", "cluster_smiles": "[F][GeH:1]([SiH3])[SiH3:2]", "etchant_smiles": "[OH:3][OH:4]", "numbered_atoms": "1 is the centre, 2 leaves it, and 3 or an atom like it attacks, and parts from 4. Protons on N, O, S and halogens are free to move, so the names are of the starting forms.", "total_charge": 0, "method": {"search": "A learned potential (OrbMol-v2), with a correction for the solvent that we fitted to DFT, searched at random for the complexes, intermediates and saddles, with protons passing directly or by way of the other molecules. It kept only paths on which the named etchant breaks the named bond, though a water may bind the centre too, and which leave the cluster's other bonds whole. So an attack by another of the molecules, on another bond or on a capping group may be faster. Most of that search ran on a quicker network that we taught to copy the potential, which then refined the lowest. All structures are closed shells, so no path by way of radicals, or of the solid's own electrons and holes, was searched.", "structures_and_vibrations": "B3LYP-D4 in PySCF, in a C-PCM continuum of water with SMD's radii (but at least 2 Å for metals), then converged the lowest candidates, followed each saddle downhill to both its ends by relaxations in short steps, and gave the vibrations, by differences of its forces. Its basis is def2-SVP on H to F, and def2-TZVP on heavier atoms without the main groups' f functions, with diffuse functions on N, chalcogens and halogens. Every structure, vibration and energy here is from DFT or beyond. ", "energies": "Final energies are single points by PySCF, in the def2-TZVPD basis with density fitting, in SMD's continuum of water at 25 °C, with SMD18's radii for Br and I and at least 2 Å for each metal. Elements past Kr have def2's scalar-relativistic core potentials, and there is no other relativity, no spin–orbit coupling and no counterpoise correction. The second continuum is C-PCM, with 1.2 times the van der Waals radii (1.32 Å for H, and at least 2.4 Å for metals) and no surface tensions. The values in a vacuum are on the same structures. There most ions with two or more negative charges don't bind their last electrons, which only the basis holds in. CCSD(T) is a composite estimate of its basis limit in a vacuum, with ωB97M-V's solvation energy added: Hartree–Fock in quadruple zeta, MP2's correlation extrapolated from triple and quadruple zeta (both by PySCF), and Psi4's DLPNO-CCSD(T) less its local MP2 in triple zeta, with its normal cut-offs, but for a tight one on pairs and looser ones on triples. The bases are jun-cc-pV(n+d)Z for H, B to F and Al to Cl, cc-pwCVnZ for the d block, and aug-cc-pwCVnZ less its highest diffuse shell for the heavier p block, with core potentials from Cu on. The d block's outer cores and the heavier p block's d shells are correlated, and other cores are frozen. On 14 small reactions of ours, the local approximation was 0.014 eV (0.6% of their mean size) from canonical CCSD(T) on average, and at most 0.04 eV (3%), and bound every complex a little too weakly.", "charges_and_bond_orders": "Charges, Wiberg's bond orders (both in intrinsic atomic orbitals) and frontier levels are ωB97M-V's in SMD. Atoms are numbered by their lines in that point's own structure, and angles are in degrees.", "free_energies": "A free energy adds to each method's energy the zero-point and thermal terms of a rigid rotor and harmonic oscillator, with Grimme's free-rotor entropy for soft modes, at 1 mol/L. Each state is the lowest arrangement that was found for it, with no symmetry number or entropy of conformers, so values are for one bond. Changes of conformer and of hydrogen bonds, the moves of protons away from an intermediate's centre or within the reactants' and products' complexes, and a metal's uptake of water are all taken to be fast.", "barriers_and_rates": "The barrier is the largest rise in free energy along the path, from the separate reactants, their complex, or any intermediate that is reached before that rise's top. B3LYP-D4, with estimated thermal terms, judges which minima off the path are so reached. But where such a minimum seemed deep enough to raise the barrier, and its way in lay within about 30 kJ/mol of that top, ωB97M-V at 25 °C settles it for all methods. Every method's barrier is along the path that is lowest by ωB97M-V, which needn't be its own lowest. Rates are Eyring's, with no tunnelling or recrossing. The continuum is that of pure water at 25 °C at every temperature, which is a rough stand-in for a hot or concentrated bath, and its own entropy is counted in the energy. Bringing molecules together costs a gas's entropy here, so a barrier from the separate reactants probably grows too fast with temperature, by roughly 15 kJ/mol in 100 K, and these rates give no reliable activation energy."}, "known_errors": "These calculations missed their check against measurements, in every method. On 31 measured rates of molecules in water, ωB97M-V's barriers are 13 kJ/mol (17%) off on average, which is over a hundredfold in rate. It orders 49 of 53 clearly different pairs of molecules' rates rightly, but its differences are about as far off as the measured ones are large. Against 19 etch rates of Si, Ge and their compounds, each taken as one site's barrier, it's 27 kJ/mol (30%) off, and orders only 16 of 21 clear pairs rightly, so it doesn't predict selectivities. Its 22 activation energies are 30 kJ/mol (51%) too low on average. No molecule tested an oxidation, fluoride's attack on Si, or any bond of Si or Ge but Si–O, and nothing tested HfO₂, ZrO₂, a low-k film or any III–V compound but AlN. For bonds of Ge, ωB97M-V rightly makes SiGe slower than Si in TMAH, but with a barrier 40 kJ/mol (46%) too high. That of Ge in H₂O₂ is 57 (83%) too high, which wrongly makes it slower than Si there, though it really etches far faster. In our oxidations by peroxides, ωB97M-V is on average 14 kJ/mol (about 12% of the barrier) above CCSD(T) at 100 highest saddles whose O–O is over 1.7 Å, by up to 49, but on average level with it at 292 shorter ones. So a barrier with a long O–O is probably too high, and its choice between two mechanisms with unlike O–O lengths is unreliable. The products' complex is the lowest oxidised form that was found, which may lie further steps beyond the last saddle. In our own tests, three new searches in place of the one, with an earlier and less thorough way of following them up, moved 102 barriers by 4 kJ/mol (6%) on average, 13 of them by over 10, and by at most 26. Converging and vibrating the structures again in a triple-zeta basis on every atom moved 21 smaller cases' barriers by 1.2 kJ/mol (1.4%) on average, and by at most 4. The forces leave out the grid's response. Adding it, on a finer grid, moved 34 structures' free energies by 0.3 kJ/mol on average (0.4% of a typical barrier), and by at most 3.", "separate_reactants": {"about": "The zero of every level is the cluster alone at 1 mol/L, and the etchant together with its waters at 1 mol/L, each in the continuum.", "cluster": {"centre": "Ge2", "centre's_charge": 0.55, "centre's_neighbours": [{"atoms": "Ge2–Si4", "group": "SiH₃, which leaves", "length_ang": 2.4, "bond_order": 0.97, "charge": 0.44}, {"atoms": "Ge2–F1", "group": "F", "length_ang": 1.828, "bond_order": 0.58, "charge": -0.61, "hydrogen_bonds_accepted": 0, "angle_from_the_leaving_atom": 104}, {"atoms": "Ge2–Si3", "group": "SiH₃", "length_ang": 2.4, "bond_order": 0.97, "charge": 0.44, "angle_from_the_leaving_atom": 118}, {"atoms": "Ge2–H5", "group": "H", "length_ang": 1.543, "bond_order": 0.94, "charge": -0.08, "angle_from_the_leaving_atom": 113}], "highest_filled_eV": -9.676, "lowest_empty_eV": 0.758}, "etchant_with_its_waters": {"molecules": "H₂O₂ + 3 H₂O", "highest_filled_eV": -10.452}}, "mechanism": "oxidation in several steps", "lowest_path_found": [{"point": "the reactants' complex", "molecules": "GeSi₂H₇F + H₂O₂ + 3 H₂O", "free_energy_at_25_C_kJ_per_mol": {"ωB97M-V": 22.5, "PBE0-D3(BJ)": 25.6, "r²SCAN-D4": 22.6, "LC-ωPBE-D3(BJ)": 24.8, "ωB97M-V in C-PCM": 23.3}, "energy_without_thermal_terms_by_ωB97M-V_kJ_per_mol": -33.6, "centre": "Ge2", "centre's_charge": 0.53, "centre's_neighbours": [{"atoms": "Ge2–Si4", "group": "SiH₃, which leaves", "length_ang": 2.398, "bond_order": 0.97, "charge": 0.43}, {"atoms": "Ge2–F1", "group": "F", "length_ang": 1.855, "bond_order": 0.52, "charge": -0.64, "hydrogen_bonds_accepted": 0, "angle_from_the_leaving_atom": 101}, {"atoms": "Ge2–Si3", "group": "SiH₃", "length_ang": 2.393, "bond_order": 0.97, "charge": 0.44, "angle_from_the_leaving_atom": 119}, {"atoms": "Ge2–H10", "group": "H", "length_ang": 1.539, "bond_order": 0.94, "charge": -0.08, "angle_from_the_leaving_atom": 115}]}, {"point": "saddle 1", "what": "Between the two ends of its descents, Si4–O6 forms, H21 moves from O8 to O7 and H22 moves from O6 to O8.", "unstable_mode_per_cm": "499i", "that_mode_mostly_changes": ["O7–H21", "O8–H21"], "free_energy_at_25_C_kJ_per_mol": {"ωB97M-V": 74.9, "PBE0-D3(BJ)": 67.1, "r²SCAN-D4": 57.8, "LC-ωPBE-D3(BJ)": 82.2, "ωB97M-V in C-PCM": 80.8}, "energy_without_thermal_terms_by_ωB97M-V_kJ_per_mol": 27.1, "note": "By ωB97M-V, with the thermal terms, it lies under a neighbouring minimum, and so is no barrier from that side.", "centre": "Ge2", "centre's_charge": 0.34, "centre's_neighbours": [{"atoms": "Ge2–Si4", "group": "SiH₃(O), which leaves", "length_ang": 2.613, "bond_order": 0.65, "charge": 0.72}, {"atoms": "Ge2–F1", "group": "F", "length_ang": 1.907, "bond_order": 0.5, "charge": -0.61, "hydrogen_bonds_accepted": 1, "angle_from_the_leaving_atom": 104}, {"atoms": "Ge2–Si3", "group": "SiH₃", "length_ang": 2.432, "bond_order": 0.98, "charge": 0.37, "angle_from_the_leaving_atom": 127}, {"atoms": "Ge2–H10", "group": "H", "length_ang": 1.577, "bond_order": 0.94, "charge": -0.12, "angle_from_the_leaving_atom": 122}], "other_changing_bonds": [{"atoms": "Si4–O6", "length_ang": 1.851, "bond_order": 0.42}, {"atoms": "O6–H22", "length_ang": 1.558, "bond_order": 0.17}, {"atoms": "O7–H21", "length_ang": 1.219, "bond_order": 0.41}, {"atoms": "O8–H21", "length_ang": 1.198, "bond_order": 0.43}, {"atoms": "O8–H22", "length_ang": 1.023, "bond_order": 0.66}]}, {"point": "intermediate 1", "what": "an intermediate with the bond whole", "molecules": "GeSi₂H₈O₂F⁻ + H₃O⁺ + 2 H₂O", "free_energy_at_25_C_kJ_per_mol": {"ωB97M-V": 76.0, "PBE0-D3(BJ)": 70.6, "r²SCAN-D4": 61.7, "LC-ωPBE-D3(BJ)": 86.7, "ωB97M-V in C-PCM": 81.6}, "energy_without_thermal_terms_by_ωB97M-V_kJ_per_mol": 24.4, "centre": "Ge2", "centre's_charge": 0.31, "centre's_neighbours": [{"atoms": "Ge2–Si4", "group": "SiH₃(O), which leaves", "length_ang": 2.67, "bond_order": 0.6, "charge": 0.75}, {"atoms": "Ge2–F1", "group": "F", "length_ang": 1.918, "bond_order": 0.49, "charge": -0.61, "hydrogen_bonds_accepted": 1, "angle_from_the_leaving_atom": 104}, {"atoms": "Ge2–Si3", "group": "SiH₃", "length_ang": 2.437, "bond_order": 0.98, "charge": 0.37, "angle_from_the_leaving_atom": 127}, {"atoms": "Ge2–H10", "group": "H", "length_ang": 1.581, "bond_order": 0.94, "charge": -0.13, "angle_from_the_leaving_atom": 125}]}, {"point": "held point 1", "what": "No lower saddle was found for this part, in which Ge2–Si4 breaks. In its place this is the structure relaxed with Ge2–Si4 held apart, from which DFT falls to the bonded side when it's let go.", "force_left_on_that_bond_eV_per_ang": 0.14, "free_energy_at_25_C_kJ_per_mol": {"ωB97M-V": 87.8, "PBE0-D3(BJ)": 95.6, "r²SCAN-D4": 86.4, "LC-ωPBE-D3(BJ)": 112.6, "ωB97M-V in C-PCM": 97.2}, "energy_without_thermal_terms_by_ωB97M-V_kJ_per_mol": 39.2, "centre": "Ge2", "centre's_charge": 0.04, "centre's_neighbours": [{"atoms": "Ge2–Si4", "group": "SiH₃(O), which leaves", "length_ang": 3.905, "bond_order": 0.06, "charge": 0.98}, {"atoms": "Ge2–F1", "group": "F", "length_ang": 1.968, "bond_order": 0.47, "charge": -0.62, "hydrogen_bonds_accepted": 1, "angle_from_the_leaving_atom": 86}, {"atoms": "Ge2–Si3", "group": "SiH₃", "length_ang": 2.472, "bond_order": 1.01, "charge": 0.32, "angle_from_the_leaving_atom": 101}, {"atoms": "Ge2–H10", "group": "H", "length_ang": 1.609, "bond_order": 0.94, "charge": -0.15, "angle_from_the_leaving_atom": 167}]}, {"point": "intermediate 2", "what": "an intermediate with the bond broken and nothing in its place", "molecules": "GeSiH₄F⁻ + SiH₄O₂ + H₃O⁺ + 2 H₂O", "free_energy_at_25_C_kJ_per_mol": {"ωB97M-V": 69.9, "PBE0-D3(BJ)": 73.8, "r²SCAN-D4": 62.0, "LC-ωPBE-D3(BJ)": 94.6, "ωB97M-V in C-PCM": 71.8}, "energy_without_thermal_terms_by_ωB97M-V_kJ_per_mol": 14.8, "centre": "Ge2", "centre's_charge": 0.08, "centre's_neighbours": [{"atoms": "Ge2–Si4", "group": "SiH₃(O), which leaves", "length_ang": 4.859, "bond_order": 0, "charge": 1.02}, {"atoms": "Ge2–F1", "group": "F", "length_ang": 1.972, "bond_order": 0.46, "charge": -0.6, "hydrogen_bonds_accepted": 1, "angle_from_the_leaving_atom": 122}, {"atoms": "Ge2–Si3", "group": "SiH₃", "length_ang": 2.453, "bond_order": 1.01, "charge": 0.36, "angle_from_the_leaving_atom": 140}, {"atoms": "Ge2–H10", "group": "H", "length_ang": 1.598, "bond_order": 0.94, "charge": -0.15, "angle_from_the_leaving_atom": 100}]}, {"point": "saddle 2", "what": "Between the two ends of its descents, Ge2–O6 forms, O5–O6 breaks, H19 moves from O7 to O8 and H22 moves from O8 to O5.", "unstable_mode_per_cm": "58i", "that_mode_mostly_changes": ["Ge2–O6"], "free_energy_at_25_C_kJ_per_mol": {"ωB97M-V": 99.5, "PBE0-D3(BJ)": 99.7, "r²SCAN-D4": 85.9, "LC-ωPBE-D3(BJ)": 127.0, "ωB97M-V in C-PCM": 106.3}, "energy_without_thermal_terms_by_ωB97M-V_kJ_per_mol": 44.0, "centre": "Ge2", "centre's_charge": 0.17, "centre's_neighbours": [{"atoms": "Ge2–Si4", "group": "SiH₃(O), which leaves", "length_ang": 3.124, "bond_order": 0.21, "charge": 0.92}, {"atoms": "Ge2–F1", "group": "F", "length_ang": 1.963, "bond_order": 0.46, "charge": -0.59, "hydrogen_bonds_accepted": 1, "angle_from_the_leaving_atom": 110}, {"atoms": "Ge2–Si3", "group": "SiH₃", "length_ang": 2.461, "bond_order": 0.99, "charge": 0.34, "angle_from_the_leaving_atom": 123}, {"atoms": "Ge2–O6", "group": "O(O)(Si)", "length_ang": 2.906, "bond_order": 0.07, "charge": -0.55, "hydrogen_bonds_accepted": 0, "angle_from_the_leaving_atom": 33}, {"atoms": "Ge2–H10", "group": "H", "length_ang": 1.597, "bond_order": 0.94, "charge": -0.14, "angle_from_the_leaving_atom": 132}], "other_changing_bonds": [{"atoms": "O5–O6", "length_ang": 1.498, "bond_order": 0.95}, {"atoms": "O7–H19", "length_ang": 1.035, "bond_order": 0.63}, {"atoms": "O8–H19", "length_ang": 1.511, "bond_order": 0.2}]}, {"point": "the products' complex", "molecules": "GeSi₂H₉O₂F + 3 H₂O", "free_energy_at_25_C_kJ_per_mol": {"ωB97M-V": -427.8, "PBE0-D3(BJ)": -403.8, "r²SCAN-D4": -418.5, "LC-ωPBE-D3(BJ)": -419.4, "ωB97M-V in C-PCM": -432.1}, "energy_without_thermal_terms_by_ωB97M-V_kJ_per_mol": -484.8, "centre": "Ge2", "centre's_charge": 1.04, "centre's_neighbours": [{"atoms": "Ge2–Si4", "group": "SiH₃(O), which leaves", "length_ang": 3.175, "bond_order": 0, "charge": 1.01}, {"atoms": "Ge2–F1", "group": "F", "length_ang": 1.837, "bond_order": 0.53, "charge": -0.63, "hydrogen_bonds_accepted": 0}, {"atoms": "Ge2–Si3", "group": "SiH₃", "length_ang": 2.387, "bond_order": 0.94, "charge": 0.45}, {"atoms": "Ge2–O5", "group": "O(Si)", "length_ang": 1.816, "bond_order": 0.7, "charge": -0.96, "hydrogen_bonds_accepted": 1}, {"atoms": "Ge2–O7", "group": "OH₂", "length_ang": 2.506, "bond_order": 0.15, "charge": -0.76, "hydrogen_bonds_accepted": 0}, {"atoms": "Ge2–H10", "group": "H", "length_ang": 1.53, "bond_order": 0.91, "charge": -0.09}]}], "barrier": {"at_25_C_kJ_per_mol": {"ωB97M-V": 99.5, "PBE0-D3(BJ)": 99.7, "r²SCAN-D4": 86.4, "LC-ωPBE-D3(BJ)": 127.0, "ωB97M-V in C-PCM": 106.3}, "range_over_the_methods_kJ_per_mol": 40.6, "that_range_as_percent_of_ωB97M-V's_barrier": 41, "by_ωB97M-V_it_runs": "from the separate reactants to saddle 2", "its_parts_by_ωB97M-V_kJ_per_mol": {"energy_in_a_vacuum": 13.0, "the_continuum": 31.0, "zero_point_energy": 1.7, "thermal_enthalpy": -1.9, "minus_T_times_entropy": 55.8}, "the_same_rise_by_the_structures'_B3LYP-D4_kJ_per_mol": 98.2}, "rates": [{"celsius": 25, "barrier_by_ωB97M-V_kJ_per_mol": 99.5, "log10_of_the_rate_per_second_with_1_mol_per_L_of_etchant": {"ωB97M-V": -4.6, "PBE0-D3(BJ)": -4.7, "r²SCAN-D4": -2.3, "LC-ωPBE-D3(BJ)": -9.5, "ωB97M-V in C-PCM": -5.8}, "log10_of_the_dilute_rate_constant_from_the_separate_reactants_by_ωB97M-V_L_per_mol_s": -4.6}, {"celsius": 80, "barrier_by_ωB97M-V_kJ_per_mol": 110.3, "log10_of_the_rate_per_second_with_1_mol_per_L_of_etchant": {"ωB97M-V": -3.4, "PBE0-D3(BJ)": -3.5, "r²SCAN-D4": -1.4, "LC-ωPBE-D3(BJ)": -7.5, "ωB97M-V in C-PCM": -4.4}}], "another_path": {"mechanism": "oxidation in several steps", "points": ["the reactants' complex", "saddle 1", "intermediate 1", {"point": "saddle 3", "what": "Between the two ends of its descents, Ge2–O6 forms, Ge2–Si4 breaks, O5–O6 breaks, H19 moves from O7 to O8 and H22 moves from O8 to O5.", "unstable_mode_per_cm": "124i", "that_mode_mostly_changes": ["Ge2–Si4"], "free_energy_at_25_C_kJ_per_mol": {"ωB97M-V": 102.3, "PBE0-D3(BJ)": 95.1, "r²SCAN-D4": 73.9, "LC-ωPBE-D3(BJ)": 121.0, "ωB97M-V in C-PCM": 107.5}, "energy_without_thermal_terms_by_ωB97M-V_kJ_per_mol": 42.8, "centre": "Ge2", "centre's_charge": 0.36, "centre's_neighbours": [{"atoms": "Ge2–Si4", "group": "SiH₃(O), which leaves", "length_ang": 2.56, "bond_order": 0.64, "charge": 0.73}, {"atoms": "Ge2–F1", "group": "F", "length_ang": 1.908, "bond_order": 0.49, "charge": -0.58, "hydrogen_bonds_accepted": 1, "angle_from_the_leaving_atom": 121}, {"atoms": "Ge2–Si3", "group": "SiH₃", "length_ang": 2.426, "bond_order": 0.97, "charge": 0.4, "angle_from_the_leaving_atom": 113}, {"atoms": "Ge2–O6", "group": "O(O)(Si)", "length_ang": 2.756, "bond_order": 0.1, "charge": -0.55, "hydrogen_bonds_accepted": 1, "angle_from_the_leaving_atom": 39}, {"atoms": "Ge2–H10", "group": "H", "length_ang": 1.566, "bond_order": 0.94, "charge": -0.11, "angle_from_the_leaving_atom": 120}], "other_changing_bonds": [{"atoms": "Si4–O6", "length_ang": 1.784, "bond_order": 0.51}, {"atoms": "O5–O6", "length_ang": 1.505, "bond_order": 0.92}, {"atoms": "O7–H19", "length_ang": 1.04, "bond_order": 0.62}, {"atoms": "O8–H19", "length_ang": 1.504, "bond_order": 0.2}]}, "the products' complex"], "barrier_at_25_C_kJ_per_mol": {"ωB97M-V": 102.3, "PBE0-D3(BJ)": 95.1, "r²SCAN-D4": 73.9, "LC-ωPBE-D3(BJ)": 121.0, "ωB97M-V in C-PCM": 107.5}}, "net_reaction": {"about": "That bond's reaction with the neutral reagent, between separate molecules in the continuum with no explicit water, each at 1 mol/L but for water, which is pure. The path's own products may differ from these, as by taking up water. Against eight measured equilibria, ωB97M-V's net reactions are 28 kJ/mol (109%) too favourable for the four in which HF replaces a borate's OH, and 6 (47%) off on average for the rest.", "smiles": "OO + [F][GeH]([SiH3])[SiH3] >> O + [F][GeH]([SiH3])[O][SiH3]", "free_energy_at_25_C_kJ_per_mol": {"ωB97M-V": -444.0, "PBE0-D3(BJ)": -422.8, "r²SCAN-D4": -435.0, "LC-ωPBE-D3(BJ)": -437.9, "CCSD(T)": -451.8, "ωB97M-V in C-PCM": -442.8}, "energy_without_thermal_terms_by_ωB97M-V_kJ_per_mol": -460.0}, "other_saddles_or_held_points": {"about": "These are the structures' own B3LYP-D4 energies, with no thermal terms, above the reactants' complex. None is on the paths above.", "list": [{"between": ["the reactants' complex", "the products' complex"], "is_a_saddle": true, "energy_kJ_per_mol": 76.1, "changing_bonds_ang": ["Ge–Si 2.59", "Ge–O 2.80", "Si–O 1.80", "O–O 1.50", "O–H 1.60"]}]}, "starts_in_the_search": 8205, "series": ["Ge(SiH₃)–SiH₃, with H or F on the centre, in which what changes is the number of F groups on the centre", "GeH(SiH₃)F–SiH₃ with each etchant"], "structures_ang": {"the separate cluster": ["F 0.596 1.262 1.835", "Ge -0.312 0.714 0.346", "Si 1.343 0.809 -1.389", "Si -1.182 -1.435 0.966", "H -1.403 1.798 0.210", "H 0.710 0.418 -2.673", "H 1.881 2.188 -1.490", "H 2.442 -0.135 -1.065", "H -2.054 -1.297 2.159", "H -0.053 -2.347 1.273", "H -1.967 -1.975 -0.172"], "the reactants' complex": ["F 1.963 3.084 -1.323", "Ge 0.671 1.795 -0.987", "Si -0.714 1.939 -2.934", "Si 2.034 -0.151 -0.665", "O -1.320 0.079 -0.551", "O -2.200 0.503 0.504", "O -0.476 0.535 2.555", "O 0.385 -2.107 2.447", "O -0.966 -2.478 0.057", "H 0.062 2.393 0.293", "H -2.084 2.372 -2.563", "H -0.137 2.928 -3.883", "H -0.777 0.617 -3.605", "H 2.094 -0.521 0.771", "H 1.483 -1.289 -1.441", "H 3.408 0.144 -1.147", "H -1.202 -0.902 -0.370", "H -1.581 0.567 1.289", "H -0.113 -0.381 2.564", "H 0.267 1.097 2.284", "H 1.346 -2.189 2.332", "H 0.171 -2.667 3.210", "H -1.806 -2.929 0.232", "H -0.507 -2.437 0.929"], "saddle 1": ["F -1.517 -1.582 -1.457", "Ge -2.386 -0.197 -0.476", "Si -3.482 0.870 -2.366", "Si -0.491 0.792 1.026", "O 0.889 1.242 3.353", "O 0.982 1.466 1.922", "O 2.522 -1.707 0.222", "O 3.202 0.433 1.115", "O 1.097 -1.313 -1.918", "H -3.543 -1.096 0.108", "H -4.223 -0.082 -3.244", "H -4.459 1.894 -1.896", "H -2.492 1.576 -3.229", "H -0.287 -0.586 1.547", "H 0.184 1.263 -0.213", "H -1.475 1.649 1.730", "H 1.944 -1.549 -0.601", "H 1.210 0.326 3.459", "H 1.957 -2.159 0.871", "H 3.800 0.312 1.872", "H 2.873 -0.638 0.690", "H 2.356 0.890 1.465", "H 0.127 -1.407 -1.757", "H 1.213 -0.399 -2.222"], "intermediate 1": ["F -0.868 -0.299 -2.459", "Ge -2.141 0.148 -1.096", "Si -3.569 -1.802 -1.404", "Si -0.615 0.710 1.022", "O 0.371 0.392 3.516", "O 0.566 1.195 2.319", "O 2.923 0.696 -0.947", "O 3.067 0.755 1.543", "O 1.473 -1.214 -1.676", "H -2.919 1.222 -1.957", "H -2.907 -3.039 -0.896", "H -4.841 -1.653 -0.638", "H -3.941 -2.069 -2.825", "H -0.229 -0.722 0.988", "H 0.055 1.700 0.139", "H -1.844 1.059 1.774", "H 2.295 -0.103 -1.237", "H -0.039 1.030 4.126", "H 2.505 1.521 -1.251", "H 2.988 0.740 0.113", "H 3.639 1.475 1.854", "H 2.150 0.956 1.892", "H 0.582 -0.890 -1.971", "H 1.298 -1.810 -0.930"], "held point 1": ["F -1.046 0.294 -2.694", "Ge -2.724 0.518 -1.691", "Si -3.096 -1.920 -1.518", "Si -0.471 1.122 1.440", "O 0.479 0.376 3.704", "O 0.830 1.186 2.551", "O 2.711 0.497 -0.957", "O 3.226 0.288 1.513", "O 0.870 -1.037 -1.582", "H -3.597 0.626 -3.038", "H -2.176 -2.556 -0.522", "H -4.475 -2.232 -1.023", "H -2.926 -2.732 -2.766", "H -0.703 -0.290 1.077", "H 0.075 1.924 0.328", "H -1.662 1.727 2.069", "H 1.897 -0.163 -1.203", "H 0.418 1.049 4.409", "H 2.416 1.409 -1.130", "H 2.933 0.428 0.060", "H 3.973 0.845 1.784", "H 2.440 0.639 1.994", "H 0.120 -0.527 -2.002", "H 0.489 -1.470 -0.802"], "intermediate 2": ["F -0.577 0.879 -2.294", "Ge 0.713 -0.446 -1.611", "Si 0.910 -1.605 -3.763", "Si 1.253 -1.263 3.149", "O -0.541 -1.053 1.350", "O 0.299 -0.227 2.198", "O -1.489 2.201 -0.368", "O -2.809 0.517 1.039", "O 0.556 2.341 1.163", "H 1.967 0.509 -1.874", "H 1.079 -0.720 -4.957", "H 2.086 -2.529 -3.756", "H -0.277 -2.464 -4.060", "H 2.019 -0.304 3.973", "H 2.126 -2.077 2.277", "H 0.373 -2.125 3.965", "H -1.162 1.695 -1.190", "H -0.117 -0.927 0.431", "H -2.091 1.549 0.155", "H -0.655 2.324 0.227", "H -2.091 -0.140 1.200", "H -3.502 0.035 0.560", "H 1.372 2.395 0.639", "H 0.556 1.435 1.547"], "saddle 2": ["F 0.216 1.616 -1.481", "Ge -0.775 1.919 0.187", "Si 1.106 3.050 1.300", "Si -2.014 -0.757 1.218", "O -2.233 -1.999 -1.118", "O -1.866 -0.686 -0.495", "O 1.603 -0.469 -1.443", "O 0.197 -2.403 -2.317", "O 2.216 -0.809 1.043", "H -1.451 3.255 -0.370", "H 2.156 2.076 1.740", "H 0.662 3.739 2.550", "H 1.839 4.073 0.491", "H -0.723 -0.752 1.941", "H -2.596 -2.114 1.410", "H -2.980 0.197 1.804", "H -2.930 -1.714 -1.737", "H 1.833 -0.621 -0.460", "H 1.036 -1.267 -1.778", "H 1.033 0.373 -1.489", "H 0.547 -3.268 -2.051", "H -0.706 -2.345 -1.918", "H 2.372 0.070 1.430", "H 1.458 -1.161 1.540"], "the products' complex": ["F 2.058 2.836 -0.410", "Ge 0.459 2.082 0.085", "Si 0.979 1.128 2.211", "Si -0.730 0.471 -2.379", "O 0.419 0.855 -1.254", "O -1.847 -1.575 1.119", "O -1.776 1.067 0.590", "O 2.267 -1.106 -0.660", "O 0.452 -2.863 0.397", "H -0.479 3.250 -0.228", "H 2.398 1.400 2.542", "H 0.737 -0.329 2.140", "H 0.092 1.753 3.222", "H -0.019 0.108 -3.629", "H -1.619 1.631 -2.634", "H -1.540 -0.688 -1.938", "H 1.676 -0.380 -0.965", "H -2.557 -1.991 0.608", "H -1.817 0.096 0.805", "H -2.279 1.515 1.287", "H 2.738 -1.403 -1.453", "H 1.125 -2.268 -0.020", "H 0.279 -3.550 -0.264", "H -1.017 -2.036 0.829"], "saddle 3": ["F 1.154 1.617 -0.392", "Ge -0.353 1.482 0.770", "Si 0.365 3.128 2.402", "Si -1.004 -0.763 1.815", "O -0.222 -2.689 -0.024", "O -0.409 -1.212 0.194", "O 1.168 0.076 -2.442", "O 1.973 -2.182 -1.602", "O -1.323 -0.471 -2.291", "H -1.377 2.237 -0.144", "H -0.741 3.477 3.334", "H 0.828 4.381 1.745", "H 1.493 2.593 3.211", "H 0.131 -0.897 2.769", "H -1.820 -2.024 1.933", "H -1.991 0.143 2.546", "H -1.037 -2.937 -0.498", "H 0.153 -0.087 -2.514", "H 1.553 -0.839 -2.134", "H 1.257 0.704 -1.661", "H 2.107 -2.834 -2.308", "H 1.198 -2.505 -1.079", "H -1.202 -0.706 -1.339", "H -1.900 0.309 -2.292"]}, "run_times": ["search by a learned potential (OrbMol-v2) plus a model of solvation (24 atoms): 738 s on 32 vCPUs (AMD EPYC).", "convergence of saddles, with the descents to their ends, by B3LYP-D4 in C-PCM water, in PySCF, 5 runs (24 atoms): 389 to 715 s each on 8 vCPUs (AMD EPYC, Intel Xeon).", "relaxation of the lowest candidates by B3LYP-D4 in C-PCM water, in PySCF, 4 runs (24 atoms): 319 to 416 s each on 8 vCPUs (AMD EPYC).", "vibrations by B3LYP-D4 in C-PCM water, in PySCF, 8 runs (24 atoms): 560 to 875 s each on 16 vCPUs (AMD EPYC, Intel Xeon).", "def2-TZVPD single points in PySCF, in four functionals in SMD water, and in ωB97M-V also in C-PCM and a vacuum, 14 runs (3 to 24 atoms): 18 to 914 s each on 4 vCPUs (AMD EPYC, Intel Xeon).", "search by a learned potential (OrbMol-v2) plus a model of solvation, 3 runs (11 to 13 atoms): 16 to 121 s each on 16 vCPUs (AMD EPYC).", "relaxation of the lowest candidates by B3LYP-D4 in C-PCM water, in PySCF, 5 runs (3 to 13 atoms): 17 to 150 s each on 4 vCPUs (AMD EPYC).", "vibrations by B3LYP-D4 in C-PCM water, in PySCF, 5 runs (3 to 13 atoms): 7 to 281 s each on 4 vCPUs (AMD EPYC, Intel Xeon).", "search by a learned potential (OrbMol-v2) plus a model of solvation, 2 runs (3 to 4 atoms): 10 to 60 s each on 4 vCPUs (AMD EPYC)."]}